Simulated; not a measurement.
{"material": "amorphous SiO₂/largely crystalline HfO₂ with an oxide layer of 75% Al and 25% Sc", "family": "dipole layers between amorphous silica and largely crystalline hafnia", "design": {"dopant": "Sc", "codopant": "Al", "share": 75}, "added_cations_1e14_per_cm2": {"Al": 5.44, "Sc": 1.81}, "method": "Learned potentials made this structure. NEP89 quenched the two films, and PET-MAD relaxed them, and then, with every mass set to 25 u, melted the middle of the stack at 5000 K, held it at 3200 K for 4.5 ps, cooled it to 1400 K in 9 ps and then to 100 K, and relaxed it. r²SCAN at 500 eV (PAW, Γ point, dipole correction) then relaxed it for up to 12 steps, towards 0.12 eV/Å. Atoms tagged 0 stayed where the potentials put them, and those tagged 2 moved as one body. The undoped stacks' and crystalline oxides' values were calculated beforehand in the DFT code, with the same PAW files. A threshold shift is the vacuum step of a blank, which is the same stack with a layer of HfO₂, less this stack's.", "check_against_measurements": "This method missed its check: for six elements, differences between mean shifts were 0.32 V off, where 0.25 was allowed and predicting no change gives 0.44. That supports a large change's direction, and not its size. The other quantities are unchecked. Measured with Al alone, in other stacks: +40 mV for each 10¹⁴/cm² (Suarez-Segovia et al., IEEE Electron Device Letters), and +0.12 V for 0.56 nm of its oxide (Zheng et al., IEEE Transactions on Electron Devices, 2022). Measured with Sc alone, in other stacks: −0.05 V for a whole film of its oxide, with fixed charge taken out (Adachi et al., ECS Transactions 11(4), 157, 2007).", "limits": "There is no silicon channel, gate metal or fixed charge, and the layer was put at the interface by hand. The potentials have no explicit long-range electrostatics. PET-MAD's energies favour large dipoles more than r²SCAN's do, so it probably exaggerates differences between layers. The slab's free faces can set its gap. The melt's height is fixed by an assumed volume for each oxide, which the added thickness mostly repeats.", "note": "This is one small glass. Its step scatters from glass to glass by 0.6 to 1.2 V, depending on the layer, so only the mean of many is a prediction. A state's shares are as the DFT code divides it among the atoms, and another division would give other shares.", "zero_of_the_shifts": "The blank only adds HfO₂ to HfO₂, which should shift nothing, yet its vacuum step lies 0.26 ± 0.05 V from that of the stack with no layer, for an unknown cause. So the zero of these shifts is unsure by about that much, and those from the blank were mostly more negative than the measured ones.", "threshold_shift_of_all_cells_V": {"mean": 0.098, "standard_error": 0.076, "cells": 128, "mean_from_the_stack_with_no_layer": 0.363}, "r2SCAN": {"vacuum_step_hafnia_less_silica_eV": -0.932, "slab_gap_eV": 3.582, "highest_filled_state_shares": {"O": 0.94, "Si": 0.0, "Hf": 0.05, "Sc": 0.0, "Al": 0.01}, "lowest_empty_state_shares": {"O": 0.21, "Si": 0.02, "Hf": 0.01, "Sc": 0.76, "Al": 0.0}, "threshold_shift_V": -0.893, "largest_force_left_eV_per_angstrom": 0.119, "dopants": {"Al": {"effective_coordination_number": 4.15, "oxygen_bond_angstrom": 1.801, "share_of_its_oxygens_on_Si": 0.38, "share_of_its_oxygens_on_Hf": 0.62}, "Sc": {"effective_coordination_number": 5.56, "oxygen_bond_angstrom": 2.158, "share_of_its_oxygens_on_Si": 0.33, "share_of_its_oxygens_on_Hf": 0.58}}, "Si_O_Si_bridges": 42, "oxygens_on_one_Si": 12, "O_O_bonds": 0}, "structure_from_the_learned_potentials": {"cell_angstrom": [10.5, 10.5, 29.0], "elements": "O Si O O O O O O Si Si O O O Si O O O Si O O Si O O O Si Si O Si Si Si Si O O O O O O Si Si O Si O Si O O O O O Si Si O O O Si O O O Si O O Si O Si O O Si Si O O O O O Hf O O O Hf O O O O O O O O O Hf O Hf O O O O O O O Hf O O O O O Hf O Hf O O O Hf O Hf Hf Hf O O O Hf O Hf Hf O O O Hf Hf O Hf O Hf O O Hf O O O Hf O Hf Hf Hf O Hf O O O O O Sc Al Al O Al O Al Sc O O O O Al O O Al O", "tags": "11000011000111110101000110110001100010001001010111000100100101010110100021211122221122221212212211122111121222221212111121122122212211111212211111111111111111111111", "positions_angstrom": [[1.263, 0.989, 12.76], [0.86, 1.061, 9.523], [7.84, 9.416, 5.921], [8.157, 5.403, 7.71], [1.144, 0.239, 6.168], [3.814, 4.537, 5.908], [7.841, 9.427, 10.358], [6.496, 0.916, 10.117], [5.002, 1.686, 6.443], [2.759, 5.348, 6.871], [5.724, 2.92, 5.697], [4.542, 4.56, 12.727], [5.293, 8.861, 10.442], [5.061, 7.377, 11.119], [8.665, 6.453, 11.862], [3.488, 7.253, 11.465], [7.448, 3.324, 9.219], [9.869, 6.55, 10.781], [1.737, 1.59, 8.29], [2.49, 1.168, 15.253], [8.158, 5.497, 6.082], [0.932, 2.723, 5.97], [3.029, 6.828, 6.289], [9.485, 5.229, 9.855], [2.085, 7.108, 12.281], [9.995, 9.21, 8.973], [10.021, 8.057, 10.163], [0.413, 2.324, 12.096], [6.322, 9.556, 6.487], [4.019, 7.942, 6.905], [8.679, 4.283, 8.76], [5.391, 6.022, 10.214], [0.85, 6.378, 11.482], [1.177, 5.092, 6.77], [6.14, 9.698, 8.105], [0.122, 8.522, 5.925], [9.872, 9.938, 12.261], [4.744, 5.787, 8.767], [5.435, 4.437, 6.152], [9.903, 0.354, 9.023], [7.553, 6.865, 12.951], [5.652, 0.36, 5.826], [0.051, 3.935, 6.547], [6.106, 7.297, 12.34], [9.838, 3.474, 7.942], [5.118, 3.071, 10.499], [8.956, 8.503, 7.961], [1.431, 10.358, 10.493], [0.974, 10.002, 12.022], [6.09, 2.376, 9.41], [4.578, 7.365, 8.341], [5.369, 8.294, 6.073], [9.338, 4.465, 5.594], [6.428, 5.487, 15.334], [8.583, 6.984, 5.682], [2.973, 9.179, 6.814], [0.749, 2.343, 10.51], [1.333, 9.26, 6.771], [5.412, 1.902, 7.988], [1.113, 3.341, 13.13], [9.041, 8.372, 6.339], [6.705, 6.833, 16.195], [1.845, 1.586, 6.67], [2.35, 6.248, 13.611], [5.596, 4.886, 7.714], [5.062, 3.13, 12.19], [6.42, 9.761, 9.695], [3.397, 1.702, 6.26], [1.696, 8.695, 12.595], [3.217, 5.222, 8.453], [0.969, 8.95, 8.328], [6.674, 5.241, 5.453], [6.486, 7.769, 23.121], [9.267, 2.788, 19.817], [10.442, 6.03, 23.494], [9.163, 3.428, 14.532], [6.933, 2.508, 17.272], [3.844, 6.063, 19.855], [2.384, 9.526, 23.541], [5.189, 9.518, 23.49], [2.703, 4.271, 21.717], [10.483, 4.282, 21.531], [3.21, 0.29, 17.671], [4.736, 2.539, 17.514], [2.385, 6.02, 23.535], [7.958, 0.772, 21.73], [6.484, 0.769, 23.117], [7.63, 9.522, 23.547], [8.09, 4.463, 19.425], [10.489, 0.773, 21.534], [8.729, 1.363, 17.417], [10.434, 2.533, 23.485], [2.708, 0.771, 21.726], [2.733, 3.756, 14.944], [5.239, 7.763, 21.532], [7.961, 7.776, 21.736], [0.812, 0.188, 19.74], [8.577, 3.877, 17.616], [4.497, 7.492, 17.714], [5.232, 4.268, 21.524], [2.378, 2.525, 23.536], [8.013, 0.768, 13.609], [4.676, 0.723, 19.003], [7.112, 8.554, 18.932], [2.633, 9.756, 16.068], [10.491, 7.787, 21.541], [8.16, 8.133, 13.724], [7.955, 4.277, 21.724], [3.823, 6.02, 22.007], [7.626, 2.522, 23.536], [9.073, 6.026, 22.02], [1.235, 4.274, 23.114], [0.336, 4.3, 15.026], [5.238, 0.765, 21.529], [0.631, 3.352, 16.727], [5.188, 6.014, 23.486], [2.714, 6.45, 18.161], [1.476, 8.918, 19.402], [10.32, 7.666, 19.371], [5.551, 7.588, 19.443], [5.184, 2.521, 23.483], [9.492, 9.771, 19.726], [0.929, 6.191, 18.803], [1.241, 7.776, 23.124], [1.235, 0.775, 23.119], [6.299, 5.62, 19.234], [3.824, 9.522, 22.013], [7.63, 6.019, 23.545], [9.068, 2.526, 22.011], [9.706, 8.253, 17.545], [10.44, 9.534, 23.505], [3.819, 2.522, 22.006], [3.866, 2.433, 19.914], [0.018, 6.146, 15.51], [4.369, 9.428, 19.859], [9.014, 9.687, 14.436], [7.91, 9.65, 15.999], [6.481, 4.27, 23.112], [8.178, 9.864, 17.897], [9.077, 9.526, 22.025], [2.709, 7.774, 21.729], [4.735, 4.133, 19.159], [4.246, 8.939, 15.411], [9.006, 6.167, 19.945], [6.602, 2.826, 12.64], [7.257, 5.6, 13.931], [4.765, 5.943, 15.125], [2.692, 2.598, 16.871], [2.588, 2.231, 13.82], [9.932, 2.594, 18.001], [0.374, 9.262, 15.24], [0.282, 7.721, 16.208], [6.542, 3.091, 19.143], [5.088, 7.546, 16.05], [8.246, 0.456, 11.581], [6.401, 0.543, 18.039], [3.956, 2.077, 12.758], [9.294, 2.281, 12.05], [1.985, 7.847, 16.748], [8.118, 2.587, 13.448], [0.884, 1.539, 18.384], [3.244, 4.589, 17.757], [3.595, 5.109, 14.069], [6.495, 3.983, 15.899]]}, "structure_after_r2SCAN": {"cell_angstrom": [10.5, 10.5, 29.0], "elements": "O Si O O O O O O Si Si O O O Si O O O Si O O Si O O O Si Si O Si Si Si Si O O O O O O Si Si O Si O Si O O O O O Si Si O O O Si O O O Si O O Si O Si O O Si Si O O O O O Hf O O O Hf O O O O O O O O O Hf O Hf O O O O O O O Hf O O O O O Hf O Hf O O O Hf O Hf Hf Hf O O O Hf O Hf Hf O O O Hf Hf O Hf O Hf O O Hf O O O Hf O Hf Hf Hf O Hf O O O O O Sc Al Al O Al O Al Sc O O O O Al O O Al O", "tags": "11000011000111110101000110110001100010001001010111000100100101010110100021211122221122221212212211122111121222221212111121122122212211111212211111111111111111111111", "positions_angstrom": [[1.197, 1.09, 12.722], [0.851, 1.082, 9.516], [7.84, 9.416, 5.921], [8.157, 5.403, 7.71], [1.144, 0.239, 6.168], [3.814, 4.537, 5.908], [7.772, 9.443, 10.367], [6.447, 0.944, 10.11], [5.002, 1.686, 6.443], [2.759, 5.348, 6.871], [5.724, 2.92, 5.697], [4.45, 4.653, 12.652], [5.192, 8.914, 10.403], [4.965, 7.43, 11.089], [8.534, 6.504, 11.762], [3.386, 7.294, 11.404], [7.448, 3.324, 9.219], [9.803, 6.577, 10.765], [1.737, 1.59, 8.29], [2.366, 1.306, 15.186], [8.158, 5.497, 6.082], [0.932, 2.723, 5.97], [3.029, 6.828, 6.289], [9.481, 5.232, 9.849], [2.002, 7.178, 12.259], [9.995, 9.21, 8.973], [9.991, 8.084, 10.162], [0.355, 2.417, 12.03], [6.322, 9.556, 6.487], [4.019, 7.942, 6.905], [8.679, 4.283, 8.76], [5.354, 6.061, 10.223], [0.758, 6.418, 11.507], [1.177, 5.092, 6.77], [6.14, 9.698, 8.105], [0.122, 8.522, 5.925], [9.831, 10.042, 12.175], [4.744, 5.787, 8.767], [5.435, 4.437, 6.152], [9.903, 0.354, 9.023], [7.465, 6.968, 12.873], [5.652, 0.36, 5.826], [0.051, 3.935, 6.547], [6.0, 7.407, 12.318], [9.838, 3.474, 7.942], [5.062, 3.134, 10.437], [8.956, 8.503, 7.961], [1.442, 10.405, 10.488], [0.936, 10.086, 12.01], [6.066, 2.407, 9.401], [4.578, 7.365, 8.341], [5.369, 8.294, 6.073], [9.338, 4.465, 5.594], [6.332, 5.652, 15.246], [8.583, 6.984, 5.682], [2.973, 9.179, 6.814], [0.72, 2.39, 10.454], [1.333, 9.26, 6.771], [5.412, 1.902, 7.988], [1.06, 3.456, 13.03], [9.041, 8.372, 6.339], [6.617, 7.007, 16.088], [1.845, 1.586, 6.67], [2.268, 6.335, 13.595], [5.596, 4.886, 7.714], [4.986, 3.225, 12.132], [6.361, 9.782, 9.697], [3.397, 1.702, 6.26], [1.633, 8.765, 12.58], [3.217, 5.222, 8.453], [0.969, 8.95, 8.328], [6.674, 5.241, 5.453], [6.377, 7.984, 22.964], [9.172, 2.997, 19.659], [10.333, 6.245, 23.337], [9.108, 3.569, 14.401], [6.832, 2.685, 17.162], [3.727, 6.265, 19.699], [2.275, 9.741, 23.384], [5.08, 9.732, 23.333], [2.594, 4.486, 21.56], [10.374, 4.497, 21.374], [3.116, 0.496, 17.589], [4.648, 2.71, 17.406], [2.276, 6.235, 23.378], [7.85, 0.987, 21.573], [6.376, 0.984, 22.96], [7.522, 9.737, 23.39], [7.981, 4.679, 19.273], [10.381, 0.988, 21.377], [8.646, 1.55, 17.275], [10.326, 2.748, 23.328], [2.6, 0.986, 21.569], [2.661, 3.867, 14.866], [5.131, 7.978, 21.375], [7.852, 7.991, 21.579], [0.741, 0.414, 19.601], [8.459, 4.07, 17.475], [4.386, 7.688, 17.568], [5.123, 4.483, 21.367], [2.27, 2.74, 23.379], [7.955, 0.895, 13.485], [4.61, 0.944, 18.911], [7.016, 8.744, 18.796], [2.567, 9.915, 15.999], [10.382, 8.002, 21.384], [8.111, 8.236, 13.604], [7.846, 4.492, 21.567], [3.714, 6.235, 21.85], [7.517, 2.737, 23.379], [8.964, 6.241, 21.863], [1.126, 4.489, 22.957], [0.271, 4.471, 14.898], [5.129, 0.98, 21.372], [0.524, 3.554, 16.607], [5.079, 6.228, 23.329], [2.617, 6.608, 18.002], [1.38, 9.146, 19.246], [10.226, 7.874, 19.221], [5.442, 7.8, 19.293], [5.075, 2.736, 23.326], [9.406, 9.99, 19.563], [0.837, 6.397, 18.66], [1.132, 7.991, 22.967], [1.127, 0.99, 22.962], [6.188, 5.825, 19.09], [3.716, 9.736, 21.856], [7.522, 6.234, 23.388], [8.96, 2.741, 21.854], [9.61, 8.434, 17.393], [10.332, 9.749, 23.348], [3.71, 2.737, 21.849], [3.741, 2.649, 19.77], [-0.091, 6.312, 15.371], [4.288, 9.637, 19.709], [8.902, 9.81, 14.345], [7.765, 9.819, 15.875], [6.372, 4.485, 22.955], [8.079, 10.056, 17.768], [8.968, 9.741, 21.868], [2.6, 7.989, 21.572], [4.641, 4.336, 19.022], [4.182, 9.149, 15.303], [8.905, 6.382, 19.788], [6.527, 2.95, 12.573], [7.182, 5.715, 13.86], [4.681, 6.112, 15.021], [2.567, 2.726, 16.818], [2.512, 2.354, 13.757], [9.825, 2.801, 17.863], [0.253, 9.43, 15.118], [0.184, 7.884, 16.065], [6.439, 3.29, 19.034], [5.01, 7.734, 15.918], [8.218, 0.538, 11.483], [6.321, 0.736, 17.929], [3.889, 2.165, 12.706], [9.239, 2.394, 11.945], [1.886, 8.011, 16.592], [8.059, 2.714, 13.334], [0.806, 1.756, 18.229], [3.131, 4.75, 17.615], [3.531, 5.208, 14.012], [6.364, 4.149, 15.806]]}, "run_times": ["melt and quench of 2 cells with the learned potential PET-MAD, 64 runs (164 atoms): 2,439 to 7,395 s each on 4 vCPUs (AMD EPYC, Intel Xeon).", "r²SCAN relaxation, 128 runs (164 atoms): 96 to 941 s each on 16 vCPUs (AMD EPYC, Intel Xeon).", "HSE06 single point, 4 runs (164 atoms): 360 to 808 s each on 16 vCPUs (AMD EPYC, Intel Xeon)."]}